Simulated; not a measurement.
{"step": "Co(CO)3(NO)* → Co(CO)2(NO)* + CO*", "covered_by": "I*, 5 in the cell, or 4.3 a nm²", "face": "CoSi(100)", "about": "Part of a network of reactions for the thermal atomic layer deposition of CoSi on itself. The slab was cut from the crystal at rev-vdW-DF2's lattice (a = 4.419 Å), and is 7.5 Å thick, with its lowest 50% of atoms held and Co and Si outermost. In rev-vdW-DF2 it had the lowest surface energy, by only 1 to 3%, of 29 endings of 6 low-index faces that aren't polar, each in its smallest cell, at chemical potentials midway between those of the film's equilibria with its two neighbouring solids. In rev-vdW-DF2's tests of this slab with Cl, CO and an adatom, a finer k-mesh than the energies' moved an energy of adsorption by up to 0.008 eV (0.5%), a wider cell (where the site was the same) by 0.005 eV (0.3%), and more held layers by 0.01 eV (0.7%), where the percentages are of those energies' mean size. The clean slab has no moment in rev-vdW-DF2, but r²SCAN+rVV10 has a magnetic state that is 20 meV an atom lower, which isn't used.", "method": "Plane-wave PAW DFT in our DFT code. rev-vdW-DF2 made the structures and vibrations, from starts that learned potentials proposed, and r²SCAN+rVV10, optB88-vdW and RPBE are single points on those structures. optB88-vdW is close kin to rev-vdW-DF2, so their agreement shows little. RPBE has no dispersion, so it binds large fragments too weakly, to the slab and to each other. A star marks what is adsorbed. Energies are electronic, with no zero-point energy unless they say so. PET-MAD ran with D3 dispersion. The slab is Co48Si48, with its lowest 48 atoms held, in a cell of 1.17 nm² by 25 Å, with a dipole correction. Its k-mesh is 2×2 shifted for structures and 3×3 for energies, which are extrapolated from a Gaussian smearing of 0.2 eV. Each energy had a search for lower electronic states. rev-vdW-DF2's also tested for a magnet, and the other methods have spin only where it found one. In a bond or a structure the slab's atoms are marked (s) and the layer's (l), and z is from the slab's highest atom under the layer alone. Atoms count as bonded within 1.22 times the sum of their covalent radii plus 0.1 Å, and hollows of different stacking aren't told apart. Wavenumbers are with the slab held still, so by the reduced mass the stretch of a bond to one of its atoms is too low, by up to about half where that atom is much the lighter. The layer is held still too, so the stretch of a heavy atom's bond to one of its light atoms can be several times too low. The layer's copies are spectators, and whatever the equation names is added to them. Every structure has that same count, which stay whole on the slab but are arranged anew, and its energy is taken against the layer alone, as its own search arranged it, which needn't be the lowest way. What is added can squeeze the spectators into the rest of a small cell, which can cost more than on a wide face at this coverage. Only a metal atom that is added, bare or in a complex, may bond to spectators, and not if one of its ligands is their like. Any other bond to one counts as another species, and so as another step. Whether such a layer would form, or last at a process's temperature, isn't tested here. Each reactant and product is at its lowest found, in a cell of its own with the whole layer. But Co(CO)3(NO)* was sought by landing the free molecule, so a lower form may lie behind a barrier. A path may pass through such a form, and the values still count from the given one.", "the_layer_alone_in_rev-vdW-DF2": {"copies_by_their_bonds": {"I to 1 Co and 1 Si": 5}}, "search": "The learned potential PET-MAD began 18 scans and 40 guesses with the bonds half made, tried tops in 112 further arrangements of the spectators, and refined the lowest. DFT tried 4 of its lowest paths, and a lower one may exist. Moves between sites, of the spectators too, are taken to be faster than the step.", "known_errors": ["Against 15 barriers of small molecules on Ru, Rh, Ir and NiAl, derived from measurements (three are those of functionals that match molecular beams, one of them RPBE), the mean absolute error was 0.41 eV (46% of the mean size) in rev-vdW-DF2, 0.50 (55%) in r²SCAN+rVV10, 0.35 (39%) in optB88-vdW and 0.16 (18%) in RPBE. On average rev-vdW-DF2 put the 7 from the gas 0.56 eV (77%) too low, the 5 splittings on the surface 0.29 eV (31%) too low and the 3 recombinations 0.28 eV (22%) too high. In rev-vdW-DF2, 29 differences between them of over 0.2 eV (0.87 on average) were 58% off, and 86% had the right sign. So rev-vdW-DF2 missed our pass mark (0.2 eV and 25%, with differences under 50% off and 85% right in sign). RPBE met it. Trends between faces are barely tested. No measured case had a halogen, a precursor or a large ligand, or was on Mo or a silicide.", "In all 26 whole reactions that were checked against tabulated enthalpies (of metal halides, carbonyls and RuO₄), all four methods put the way from the gaseous precursor to the film too far uphill, by a mean 1.6 to 1.9 eV a molecule (47% to 57% of the mean size). Their spread doesn't show this error, and how it's shared among the steps is unknown.", "That check is of clean faces. Among spectators only two values were checked, water's binding among O on Ru and CO's barrier to burning among O on Rh (with 0.44 of a layer, against the measured 0.5), and the mean absolute error was 0.18 eV (20% of the mean size) in rev-vdW-DF2, 0.33 (37%) in r²SCAN+rVV10, 0.18 (21%) in optB88-vdW and 0.27 (30%) in RPBE. These are too few for a pass.", "A lower arrangement may exist. A fragment that is no step's reactant has seldom had such a start.", "Of 161 random states and tops on covered faces, a search twice as long from another seed found one lower by over 0.1 eV for 29 (18%), by 1.12 eV at most, and only a higher one for 25. It found one for 1 of the 2 that had none.", "In 14 random cases with no spin in the narrower cells, VASP's r²SCAN+rVV10 gave the saddles' heights over their two ends within 0.008 eV of this program's on average (1.0% of their mean size), and 0.04 eV at worst."], "outcome": "On the lowest proposed path DFT found no saddle, and its start relaxed straight to the products. The top is no stationary point: DFT relaxed it with its reacting coordinates held where PET-MAD's path was highest, and with springs on any other bond within the adsorbate that was about to part.", "top_above_the_reactants_eV": {"covered": {"rev-vdW-DF2": 0.69, "r²SCAN+rVV10": 0.78, "optB88-vdW": 0.72, "RPBE": 0.65, "range": "0.13 eV, 18% of their mean size (0.09 eV without RPBE)"}}, "top_above_the_free_molecule_eV": {"covered": {"rev-vdW-DF2": -1.04, "r²SCAN+rVV10": -1.51, "optB88-vdW": -1.11, "RPBE": 1.48, "range": "2.99 eV, 233% of their mean size (0.47 eV without RPBE)", "signs": "differ, but only by RPBE's"}}, "rates": {"about": "By transition-state theory, at kT/h over the highest in free energy of the top and the two sides, with no tunnelling, diffusion or count of equivalent paths. Where two fragments meet, a constant is per site, and is to be multiplied by both coverages. The adsorbate's atoms vibrate harmonically on a rigid slab, with imaginary modes and those under 50 cm⁻¹ raised to that, which understates the entropy of what is loosely bound. They leave out the layer's own vibrations and the entropy of its arrangements. The products apart have no energy here, so no rise to them is counted.", "°C": [200, 300, 400], "forward": {"rev-vdW-DF2_zero_point_change_to_the_top_eV": -0.01, "rev-vdW-DF2_prefactor_over_the_top_at_300_°C_per_s": "3.3e+12", "log10_rate_constant_per_s": {"rev-vdW-DF2": [5.2, 6.5, 7.4], "r²SCAN+rVV10": [4.3, 5.7, 6.7], "optB88-vdW": [4.9, 6.2, 7.2], "RPBE": [5.6, 6.8, 7.7], "range": [1.3, 1.1, 1.0], "range_without_RPBE": [0.9, 0.8, 0.7]}}, "from_the_gas": {"about": "Of an ideal gas that is trapped at every collision, and then either leaves or takes this step, on 15 sites a nm². It assumes a free way to where the path begins, which may be a ready hole in the layer, so the real chance may be orders of magnitude lower.", "collisions_per_site_and_s_at_10_Pa": [6100.0, 5600.0, 5100.0], "log10_chance_per_collision_if_the_way_in_is_free": {"rev-vdW-DF2": [0.0, 0.0, -0.2], "r²SCAN+rVV10": [0.0, 0.0, 0.0], "optB88-vdW": [0.0, 0.0, -0.1], "RPBE": [-23.3, -20.5, -18.5], "range": [23.3, 20.5, 18.5], "range_without_RPBE": [0.0, 0.0, 0.2]}}}, "in_rev-vdW-DF2": {"apart": {"Co(CO)3(NO)*": "Co to 2 Co and 1 Si; C to 1 Co; N to 1 Co and 1 Si; O to 1 Co and 1 Si"}, "along_the_path": {"top": {"eV_against_the_top_on_the_structures_mesh": 0.0, "parting_Co1–C6_Å": 2.34, "bonded": "Co to 1 Co and 2 Si; C to 1 Co; N to 1 Co and 1 Si; O to 1 Co and 1 Si"}, "after": {"eV_against_the_top_on_the_structures_mesh": -0.18, "parting_Co1–C6_Å": 3.18, "bonded": "Co to 2 Co and 2 Si; C to 1 Co; N to 2 Co and 1 Si; O to 1 Co and 1 Si"}}, "at_the_top": {"bonds_to_the_slab_Å": {"Co1–Si(s)": [2.42, 2.63], "Co1–Co(s)": [2.71], "C6–Co(s)": [1.78], "N8–Si(s)": [1.77], "N8–Co(s)": [1.91], "O9–Si(s)": [1.8], "O9–Co(s)": [2.03]}, "own_bonds_Å": {"Co1–C2": 1.77, "C2–O3": 1.15, "Co1–C4": 1.79, "C4–O5": 1.15, "Co1–C6": 2.34, "C6–O7": 1.17, "Co1–N8": 1.9, "N8–O9": 1.47}, "bader_charge_e": -1.91, "bader_charges_e": {"Co1": 0.56, "C2": 0.93, "O3": -1.11, "C4": 1.01, "O5": -1.09, "C6": 0.82, "O7": -1.11, "N8": -1.0, "O9": -0.92}, "work_function_eV": {"the_layer_alone": 5.22, "with_it": 5.36}, "wavenumbers_cm-1": "30i 58 77 84 91 131 134 142 152 313 350 363 395 406 425 443 450 464 474 525 547 593 610 713 1906 1986 2034", "to_the_nearest_spectators_Å": ["C2–I(l) 3.29", "N8–I(l) 3.32", "O9–I(l) 3.42"], "structure_Å": "Co1 0.00 0.00 1.67; C2 -0.97 1.01 2.75; O3 -1.64 1.40 3.60; C4 0.52 -0.90 3.12; O5 0.89 -1.39 4.09; C6 2.12 0.99 1.78; O7 2.51 1.28 2.84; N8 0.37 -1.54 0.62; O9 1.64 -2.23 0.82; Si(s) 0.29 -0.60 -0.88; Si(s) -0.22 1.78 0.04; Co(s) 1.99 0.81 0.01; Co(s) -1.26 -2.38 0.07; Co(s) 1.31 -3.14 -0.96; Si(s) 2.97 -1.28 0.05; I(l) -0.59 4.25 2.33; I(l) -1.25 -3.92 2.27; I(l) 4.67 -1.98 2.38"}}, "notes": ["The clean face's top is no saddle.", "Where a top lies below the reactants or the products, the barrier is only the rise to the higher of those.", "In RPBE the reactant lies above the free molecule at this structure, so barriers and rates from that state mean little there."], "doubts": ["The barrier to getting through the layer from the gas has no estimate here, and may be what limits this step.", "Some of these results are doubtful; see the notes after them."], "notes_on_the_results": {"doubts": ["Co(CO)3(NO)*, with the layer, moves an atom of the slab by about 0.76 Å, so it doesn't simply lie on the face as that was cut.", "In rev-vdW-DF2 2 of 8 starts of Co(CO)3(NO)* didn't stay as they were. The lowest of those became Co(CO)2(NO)* + CO*, 0.09 eV above the given state, which may be short-lived.", "Co(CO)3(NO)* on the clean face has a pose 0.45 eV lower in rev-vdW-DF2 that counts as broken, though its Co–C distance is only 2.57 Å, so its energy depends on where a bond is taken to end.", "In rev-vdW-DF2 4 of 5 starts of Co(CO)3(NO)* on the clean face didn't stay as they were. The lowest of those became CoN(CO)2* + CO* + O*, 3.19 eV below the given state, which may be short-lived.", "On PET-MAD 12 of 112 starts of Co(CO)3(NO)* on the clean face broke up, so it may split as it lands. Its state is only the lowest that stayed whole."]}, "run_times": ["a search for a fragment's layers with the learned potential PET-MAD (108 atoms): 1,968 s on 16 vCPUs (AMD EPYC).", "anneals by molecular dynamics, and relaxations with a learned potential, and not DFT (101 atoms): 104 s on one shared H100.", "relaxations with a learned potential, and not DFT (101 atoms): 1 s on one shared H100.", "rev-vdW-DF2 relaxation of a slab in our DFT code, 5 runs (101 atoms): 81 to 88 s each on 16 vCPUs (AMD EPYC).", "rev-vdW-DF2 single point on a slab in our DFT code, with a search for lower electronic states, 4 runs (101 to 110 atoms): 43 to 670 s each on 16 vCPUs (AMD EPYC, Intel Xeon).", "a search for a fragment's poses with the learned potential PET-MAD (105 atoms): 2,188 s on 16 vCPUs (AMD EPYC).", "a search for a step's saddles with the learned potential PET-MAD, 2 runs (105 to 110 atoms): 1,780 to 3,708 s each on 16 vCPUs (AMD EPYC).", "a search for a fragment's poses among spectators with the learned potential PET-MAD (110 atoms): 1,193 s on 16 vCPUs (Intel Xeon).", "rev-vdW-DF2 search for a saddle and its ends in our DFT code, with the learned potential PET-MAD choosing the steps (110 atoms): 1,100 s on 16 vCPUs (AMD EPYC).", "r²SCAN+rVV10 single point on a slab in our DFT code, with a search for lower electronic states, 2 runs (101 to 110 atoms): 153 to 154 s each on 16 vCPUs (AMD EPYC).", "optB88-vdW single point on a slab in our DFT code, with a search for lower electronic states, 2 runs (101 to 110 atoms): 87 to 96 s each on 16 vCPUs (AMD EPYC).", "RPBE single point on a slab in our DFT code, with a search for lower electronic states, 2 runs (101 to 110 atoms): 43 to 83 s each on 16 vCPUs (AMD EPYC).", "rev-vdW-DF2 force constants of an adsorbate by finite differences in our DFT code, 2 runs (110 atoms): 448 to 522 s each on 16 vCPUs (AMD EPYC)."]}